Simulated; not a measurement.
{"formula": "Co2MnTe3", "space_group": "P2_1/m", "property": "altermagnetism and spin splitting", "method": {"name": "r²SCAN+rVV10", "program": "dft", "known_error": "Its classing of a given order agreed with a second analysis for all 137 antiferromagnets in our tests, so it is as sure as the calculated order and structure."}, "notes": ["The values leave out spin–orbit coupling.", "The remaining notes are on the crystal's structure and ground state.", "r²SCAN+rVV10 can give a metal moments that are too large, or that the real one lacks, and can choose the wrong order.", "r²SCAN puts the magnetic metals Cr, Fe and Co too low in energy beside many of their compounds, so this crystal's energy above the hull may be too high."], "values": {"is_altermagnet": false, "largest_spin_moment_within_a_sphere_μB": 3.89}, "structure": {"cell": {"a": 7.358, "b": 3.834, "c": 10.08, "beta": 106.17}, "sites": [["Co", "2e", 0.0355, 0.25, 0.4291], ["Co", "2e", 0.59, 0.25, 0.0853], ["Mn", "2e", 0.2036, 0.25, 0.7028], ["Te", "2e", 0.575, 0.25, 0.8325], ["Te", "2e", 0.732, 0.25, 0.5062], ["Te", "2e", 0.9495, 0.25, 0.1682]], "relaxed_in": "r²SCAN+rVV10", "starting_structure": "a calculated one from the Alexandria database"}, "ground_state": {"method": "r²SCAN+rVV10", "program": "dft", "energy_above_hull_meV_per_atom": 115, "magnetic_order": "antiferromagnetic"}, "notes_on_the_results": {"notes": ["In the calculated order, spins are parallel out to 2.67 Å, and opposed in all of the Co1–Mn pairs at 2.69 Å and in all of the Co2–Mn pairs at 2.96 Å. An element's sites are numbered as they come in the structure. The real crystal's pattern can be another.", "It isn't an altermagnet, since a translation takes one spin's atoms to the other's, which makes the two spins' bands the same at every k-point. None of the orders that were searched is one."]}}